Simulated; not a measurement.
{"formula": "K2Li2PdO4", "space_group": "C2/m", "property": "orbital make-up of the electronic states", "method": {"name": "r²SCAN, with Löwdin's projections of the states", "program": "our DFT code", "known_error": "In our tests on 61 crystals, our DFT code and VASP agreed within 0.05 eV on a centre and 1 point on a share nine times in ten, but another choice of orbitals often changes a share by 10 to 60% of itself, and typically moves a centre by 0.1 eV, or by 0.3 for an early metal's d and 0.7 for a metal's p."}, "notes": ["Our DFT code projects the states on free atoms' orbitals, made orthogonal by Löwdin's method, and our own script averages over energy, so counts and shares are approximate.", "A shell's centre is the mean energy of the middle 80% of its filled states, over all its element's atoms, and its marks are the means around their 10% and 90% points. Its count includes its share of the bonds, so a formally empty shell has one too.", "What a shell has below the lowest energy that is counted, as in the 2s bands of N, O and F, is left out, so its count can be short.", "Energies are from the valence-band top, and states are counted down to −12 eV, or −17 for K 3p. A shell may have gaps between its marks, so its centre is a mean and needn't be a level. Weight in a distant band can pull a mark far out, and the centre too.", "The shares of the highest filled and the lowest empty state are means over any states that are degenerate with them. Those within 0.3 eV can differ, since a flatter band nearby can outweigh that state.", "The rest of the states lies in shells that aren't named, such as most elements' outer s, or in no orbital, as between the atoms. Most metals' empty p shells aren't projected on, so their neighbours' counts and shares take in part of that weight.", "The remaining notes are on the crystal's structure and ground state.", "In our tests on compounds of Rh, Ir, Pd, Pt or Au with oxygen or a halogen, the gap in r²SCAN was typically 30 to 50% narrower than HSE06's, which may itself be too wide."], "structure": {"cell": {"a": 11.755, "b": 3.228, "c": 5.978, "beta": 108.87}, "sites": [["K", "4i", 0.1372, 0, 0.5521], ["Li", "4i", 0.3213, 0, 1.0014], ["Pd", "2a", 0, 0, 0], ["O", "4i", 0.1858, 0, 0.1469], ["O", "4i", 0.4842, 0, 0.205]], "relaxed_in": "r²SCAN", "starting_structure": "a calculated one from the Alexandria database"}, "values": {"filled_shells": {"K 3p": {"electrons_per_atom": 5.9, "centre_eV": -12.87, "lower_mark_eV": -13.4, "upper_mark_eV": -12.5}, "Pd 4d": {"electrons_per_atom": 8.0, "centre_eV": -3.53, "lower_mark_eV": -5.3, "upper_mark_eV": -0.5}, "O 2p": {"electrons_per_atom": 5.1, "centre_eV": -2.0, "lower_mark_eV": -4.7, "upper_mark_eV": -0.4}}, "shares_within_0.3_eV_of_the_valence_band_top_percent": {"O 2p": 73, "Pd 4d": 23, "the rest": 4}, "shares_within_0.3_eV_of_the_conduction_band_bottom_percent": {"O 2p": 48, "Pd 4d": 43, "the rest": 9}, "shares_of_the_highest_filled_state_percent": {"O 2p": 70, "Pd 4d": 26, "the rest": 4}, "shares_of_the_lowest_empty_state_percent": {"O 2p": 46, "Pd 4d": 45, "the rest": 9}}, "ground_state": {"method": "r²SCAN", "program": "our DFT code", "energy_above_hull_meV_per_atom": 0, "magnetic_order": "none"}, "notes_on_the_results": {"notes": ["The highest energy at which K 3p holds most of the states is −12.39 eV, and the next band begins 6.60 eV above that."]}, "run_times": {"this_property": ["Our DFT code, r²SCAN single point with density of states (9 atoms, 320 k-points, 3,240-point k-mesh for the density of states): 14 s on 16 vCPUs (AMD EPYC)."]}}